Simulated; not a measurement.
{"material": "amorphous SiO₂/largely crystalline HfO₂ with an oxide layer of 75% Sm and 25% P", "family": "dipole layers between amorphous silica and largely crystalline hafnia", "design": {"dopant": "Sm", "codopant": "P", "share": 25}, "added_cations_1e14_per_cm2": {"P": 1.81, "Sm": 5.44}, "method": "Learned potentials made this structure. NEP89 quenched the two films, and PET-MAD relaxed them, and then, with every mass set to 25 u, melted the middle of the stack at 5000 K, held it at 3200 K for 4.5 ps, cooled it to 1400 K in 9 ps and then to 100 K, and relaxed it. r²SCAN in our DFT code at 500 eV (PAW, Γ point, dipole correction) then relaxed it for up to 12 steps, towards 0.12 eV/Å. Atoms tagged 0 stayed where the potentials put them, and those tagged 2 moved as one body. The undoped stacks' and crystalline oxides' values were calculated beforehand in our DFT code, with the same PAW files. A threshold shift is the vacuum step of a blank, which is the same stack with a layer of HfO₂, less this stack's. The learned potential is poor for open 4f shells, so it melted Y in place of Sm, and only the DFT relaxation tells the two apart. There Sm is trivalent, with its 4f electrons held in the core, so their levels are left out of the gap. In trials with P alone, no chain of bonds joined the silica to the hafnia in 3 of 16 cells. The shift of such a cell is that of two separate faces with the oxide between them, and not of a bonded gate stack.", "check_against_measurements": "This method missed its check: for six elements, differences between mean shifts were 0.32 V off, where 0.25 was allowed and predicting no change gives 0.44. That supports a large change's direction, and not its size. The other quantities are unchecked. No measured shift was compared for P. No measured shift was compared for Sm.", "limits": "There is no silicon channel, gate metal or fixed charge, and the layer was put at the interface by hand. The potentials have no explicit long-range electrostatics. PET-MAD's energies favour large dipoles more than r²SCAN's do, so it probably exaggerates differences between layers. The slab's free faces can set its gap. The melt's height is fixed by an assumed volume for each oxide, which the added thickness mostly repeats.", "note": "This is one small glass. Its step scatters from glass to glass by 0.6 to 1.2 V, depending on the layer, so only the mean of many is a prediction. A state's shares are as our DFT code divides it among the atoms, and another division would give other shares.", "caution": "Some of these results are doubtful; see the notes after them.", "zero_of_the_shifts": "The blank only adds HfO₂ to HfO₂, which should shift nothing, yet its vacuum step lies 0.26 ± 0.05 V from that of the stack with no layer, for an unknown cause. So the zero of these shifts is unsure by about that much, and those from the blank were mostly more negative than the measured ones.", "threshold_shift_of_all_cells_V": {"mean": -0.531, "standard_error": 0.08, "cells": 126, "mean_from_the_stack_with_no_layer": -0.278}, "r2SCAN": {"vacuum_step_hafnia_less_silica_eV": -1.364, "slab_gap_eV": 4.181, "highest_filled_state_shares": {"Si": 0.01, "O": 0.93, "Hf": 0.0, "Sm": 0.06, "P": 0.0}, "lowest_empty_state_shares": {"Si": 0.0, "O": 0.43, "Hf": 0.57, "Sm": 0.0, "P": 0.0}, "threshold_shift_V": -0.176, "largest_force_left_eV_per_angstrom": 0.078, "dopants": {"P": {"effective_coordination_number": 3.96, "oxygen_bond_angstrom": 1.543, "share_of_its_oxygens_on_Si": 0.0, "share_of_its_oxygens_on_Hf": 0.62}, "Sm": {"effective_coordination_number": 5.3, "oxygen_bond_angstrom": 2.326, "share_of_its_oxygens_on_Si": 0.24, "share_of_its_oxygens_on_Hf": 0.52}}, "Si_O_Si_bridges": 46, "oxygens_on_one_Si": 4, "O_O_bonds": 0}, "structure_from_the_learned_potentials": {"cell_angstrom": [10.5, 10.5, 30.0], "elements": "Si O Si O O O O Si Si Si O Si Si O O O O O Si O O O Si Si O O Si O O Si Si O Si O O O O O Si O O Si O O O O O Si Si O O O O Si Si O O O O O O Si Si O O O O Si O Si O O O Hf Hf O Hf Hf O Hf Hf O O O O O O O O O Hf Hf Hf O O O O O O O Hf Hf Hf Hf O O O O Hf O O O Hf O O Hf O O O O O Hf O O O O O Hf O O O O Hf O Hf Hf Hf Hf O O O O O Hf O Sm Sm O O Sm O O P Sm Sm O O O O O O O O Sm O P", "tags": "1111100100001101100111010101011000010011100001010010110000011100101110112221112112112111112221111212111212121111121222121121221211121111121112211111111111111111111111", "positions_angstrom": [[6.334, 6.891, 9.737], [9.928, 8.825, 13.416], [1.781, 4.378, 10.731], [3.324, 1.074, 12.321], [7.212, 0.364, 9.934], [4.228, 0.771, 6.141], [3.615, 0.023, 8.495], [10.054, 6.204, 10.226], [8.544, 1.323, 6.256], [1.654, 8.799, 6.761], [7.317, 7.693, 6.238], [6.32, 3.353, 6.293], [7.116, 5.706, 12.641], [7.236, 3.083, 10.121], [10.498, 6.438, 8.682], [6.609, 6.131, 11.143], [8.91, 5.061, 10.18], [3.289, 8.769, 6.592], [4.272, 9.977, 7.11], [6.559, 8.454, 9.877], [0.639, 0.911, 12.362], [8.257, 6.765, 13.108], [1.027, 1.058, 5.972], [5.844, 2.978, 9.337], [3.034, 5.487, 8.158], [4.855, 2.018, 10.215], [7.544, 6.204, 6.88], [9.578, 7.547, 10.979], [8.376, 9.32, 8.121], [4.87, 1.29, 11.68], [8.398, 3.768, 10.97], [3.107, 3.1, 7.267], [0.102, 6.146, 7.102], [7.594, 2.522, 5.708], [7.888, 10.376, 5.841], [9.598, 2.702, 11.127], [9.104, 5.886, 6.573], [1.35, 9.315, 8.302], [1.945, 1.522, 11.604], [9.658, 0.249, 10.234], [0.721, 5.518, 11.125], [2.081, 4.222, 7.802], [1.308, 1.248, 7.578], [0.946, 4.78, 6.795], [2.177, 1.953, 5.194], [1.854, 3.12, 11.731], [8.712, 1.345, 7.901], [6.708, 9.653, 10.911], [7.343, 9.203, 6.841], [6.665, 4.953, 6.3], [5.526, 2.142, 12.845], [1.139, 9.95, 5.714], [5.359, 10.249, 11.543], [4.011, 5.494, 9.427], [8.544, 0.18, 9.025], [5.803, 9.532, 7.233], [6.145, 2.661, 7.771], [0.892, 7.412, 6.452], [7.179, 6.339, 8.459], [7.837, 4.202, 12.46], [1.458, 3.778, 9.242], [9.646, 1.15, 11.626], [2.012, 0.276, 8.689], [4.918, 3.121, 5.456], [3.213, 5.119, 10.771], [10.025, 1.533, 5.612], [1.861, 0.924, 10.127], [8.939, 8.091, 12.418], [5.186, 4.428, 9.259], [3.613, 2.255, 5.967], [4.736, 6.906, 9.46], [7.723, 9.111, 12.026], [2.07, 9.616, 22.957], [9.076, 7.945, 24.088], [0.337, 5.508, 22.479], [0.294, 6.182, 20.459], [9.078, 2.578, 21.85], [9.04, 2.237, 17.599], [9.085, 4.518, 22.985], [3.895, 6.01, 18.449], [5.494, 8.114, 20.488], [7.326, 6.7, 24.215], [7.35, 3.578, 21.45], [7.363, 1.032, 21.669], [5.574, 1.552, 23.662], [2.137, 9.817, 18.99], [5.514, 9.871, 19.296], [5.612, 2.479, 15.653], [6.657, 6.152, 16.59], [5.584, 1.805, 19.939], [3.817, 0.217, 23.494], [7.318, 0.216, 23.506], [5.573, 7.953, 24.081], [3.73, 9.081, 20.825], [3.823, 3.63, 21.456], [2.328, 4.487, 18.874], [9.121, 1.637, 19.821], [3.828, 9.139, 24.798], [7.769, 3.81, 17.844], [9.076, 1.548, 23.678], [0.288, 0.261, 19.7], [1.868, 2.634, 18.046], [3.846, 0.476, 19.715], [3.837, 5.511, 22.478], [3.745, 6.457, 20.523], [2.075, 1.552, 23.66], [5.4, 4.626, 18.885], [2.065, 7.046, 22.281], [7.096, 5.591, 18.472], [3.784, 1.117, 21.677], [9.171, 6.728, 18.393], [5.988, 0.076, 14.385], [2.082, 2.646, 21.894], [5.587, 4.525, 22.975], [9.047, 9.567, 18.937], [0.316, 0.214, 23.505], [5.567, 7.045, 22.275], [3.826, 6.698, 24.218], [7.336, 1.168, 17.916], [0.322, 9.134, 24.806], [1.513, 5.483, 16.484], [7.303, 0.298, 19.718], [7.316, 9.138, 24.806], [7.566, 6.157, 20.474], [2.086, 4.522, 22.976], [0.327, 6.694, 24.224], [0.316, 3.577, 21.462], [7.341, 5.509, 22.477], [1.948, 1.797, 19.936], [3.641, 1.62, 17.953], [10.493, 3.733, 18.023], [5.575, 9.618, 22.946], [5.091, 6.284, 15.38], [5.63, 7.155, 18.806], [0.627, 5.564, 18.482], [9.064, 7.725, 20.317], [5.578, 2.64, 21.852], [2.072, 7.948, 24.086], [5.976, 5.542, 13.729], [7.394, 8.855, 20.707], [0.293, 0.986, 21.662], [9.079, 7.042, 22.28], [9.07, 9.612, 22.96], [2.099, 7.986, 20.426], [2.301, 3.163, 15.887], [5.666, 2.713, 17.782], [2.403, 9.053, 16.76], [0.409, 1.198, 17.849], [0.188, 9.016, 16.278], [8.835, 8.458, 17.003], [2.109, 0.162, 15.178], [4.523, 9.974, 16.212], [2.667, 4.682, 15.851], [7.226, 1.998, 14.236], [3.966, 1.327, 14.821], [9.058, 1.663, 15.678], [1.993, 7.162, 18.59], [3.216, 5.283, 14.577], [0.284, 8.872, 20.663], [8.69, 0.983, 12.883], [5.38, 8.155, 14.678], [7.01, 9.242, 16.245], [3.985, 4.703, 16.768], [0.004, 0.06, 14.607], [3.825, 7.253, 16.761], [5.753, 9.458, 15.415]]}, "structure_after_r2SCAN": {"cell_angstrom": [10.5, 10.5, 30.0], "elements": "Si O Si O O O O Si Si Si O Si Si O O O O O Si O O O Si Si O O Si O O Si Si O Si O O O O O Si O O Si O O O O O Si Si O O O O Si Si O O O O O O Si Si O O O O Si O Si O O O Hf Hf O Hf Hf O Hf Hf O O O O O O O O O Hf Hf Hf O O O O O O O Hf Hf Hf Hf O O O O Hf O O O Hf O O Hf O O O O O Hf O O O O O Hf O O O O Hf O Hf Hf Hf Hf O O O O O Hf O Sm Sm O O Sm O O P Sm Sm O O O O O O O O Sm O P", "tags": "1111100100001101100111010101011000010011100001010010110000011100101110112221112112112111112221111212111212121111121222121121221211121111121112211111111111111111111111", "positions_angstrom": [[6.331, 6.893, 9.73], [9.921, 8.786, 13.337], [1.761, 4.395, 10.732], [3.3, 1.047, 12.237], [7.229, 0.366, 9.951], [4.228, 0.771, 6.141], [3.615, 0.023, 8.495], [10.024, 6.184, 10.202], [8.544, 1.323, 6.256], [1.654, 8.799, 6.761], [7.317, 7.693, 6.238], [6.32, 3.353, 6.293], [7.15, 5.662, 12.602], [7.196, 3.056, 10.125], [10.498, 6.438, 8.682], [6.611, 6.115, 11.131], [8.903, 5.022, 10.091], [3.289, 8.769, 6.592], [4.272, 9.977, 7.11], [6.569, 8.453, 9.851], [0.629, 0.921, 12.321], [8.264, 6.728, 13.095], [1.027, 1.058, 5.972], [5.814, 2.983, 9.32], [3.034, 5.487, 8.158], [4.798, 1.99, 10.109], [7.544, 6.204, 6.88], [9.5, 7.519, 10.927], [8.376, 9.32, 8.121], [4.833, 1.278, 11.577], [8.417, 3.73, 10.886], [3.107, 3.1, 7.267], [0.102, 6.146, 7.102], [7.594, 2.522, 5.708], [7.888, 10.376, 5.841], [9.612, 2.66, 11.016], [9.104, 5.886, 6.573], [1.35, 9.315, 8.302], [1.921, 1.542, 11.569], [9.683, 0.192, 10.201], [0.672, 5.506, 11.133], [2.081, 4.222, 7.802], [1.308, 1.248, 7.578], [0.946, 4.78, 6.795], [2.177, 1.953, 5.194], [1.849, 3.138, 11.736], [8.712, 1.345, 7.901], [6.694, 9.642, 10.898], [7.343, 9.203, 6.841], [6.665, 4.953, 6.3], [5.473, 2.204, 12.685], [1.139, 9.95, 5.714], [5.315, 10.238, 11.46], [4.0, 5.509, 9.433], [8.544, 0.18, 9.025], [5.803, 9.532, 7.233], [6.145, 2.661, 7.771], [0.892, 7.412, 6.452], [7.179, 6.339, 8.459], [7.913, 4.177, 12.396], [1.456, 3.789, 9.243], [9.648, 1.122, 11.563], [2.012, 0.276, 8.689], [4.918, 3.121, 5.456], [3.182, 5.155, 10.77], [10.025, 1.533, 5.612], [1.83, 0.973, 10.092], [8.905, 8.064, 12.376], [5.174, 4.44, 9.274], [3.613, 2.255, 5.967], [4.731, 6.916, 9.473], [7.659, 9.065, 12.036], [2.098, 9.521, 22.873], [9.104, 7.85, 24.003], [0.365, 5.413, 22.395], [0.361, 6.101, 20.381], [9.106, 2.485, 21.77], [9.062, 2.207, 17.527], [9.114, 4.423, 22.9], [3.94, 5.95, 18.376], [5.526, 8.036, 20.417], [7.355, 6.604, 24.131], [7.374, 3.486, 21.368], [7.389, 0.94, 21.589], [5.602, 1.457, 23.577], [2.13, 9.734, 18.977], [5.539, 9.79, 19.218], [5.624, 2.526, 15.532], [6.808, 6.242, 16.507], [5.586, 1.7, 19.883], [3.845, 0.122, 23.41], [7.346, 0.121, 23.422], [5.602, 7.858, 23.997], [3.758, 8.999, 20.756], [3.852, 3.544, 21.375], [2.381, 4.399, 18.762], [9.148, 1.565, 19.756], [3.857, 9.044, 24.713], [7.805, 3.783, 17.748], [9.105, 1.453, 23.593], [0.287, 0.168, 19.617], [1.884, 2.542, 17.958], [3.861, 0.38, 19.653], [3.865, 5.416, 22.393], [3.779, 6.379, 20.442], [2.104, 1.457, 23.575], [5.456, 4.599, 18.825], [2.093, 6.951, 22.196], [7.152, 5.546, 18.402], [3.792, 1.03, 21.603], [9.217, 6.597, 18.352], [5.967, 0.112, 14.143], [2.108, 2.554, 21.813], [5.615, 4.43, 22.89], [9.052, 9.463, 18.862], [0.344, 0.119, 23.42], [5.595, 6.95, 22.191], [3.854, 6.602, 24.134], [7.391, 1.097, 17.852], [0.35, 9.039, 24.722], [1.6, 5.466, 16.412], [7.333, 0.206, 19.637], [7.344, 9.042, 24.722], [7.592, 6.072, 20.398], [2.114, 4.427, 22.892], [0.355, 6.599, 24.14], [0.341, 3.49, 21.381], [7.37, 5.414, 22.393], [1.966, 1.735, 19.848], [3.614, 1.455, 17.849], [10.543, 3.67, 17.93], [5.604, 9.522, 22.861], [5.19, 6.301, 15.321], [5.678, 7.1, 18.729], [0.682, 5.49, 18.404], [9.095, 7.647, 20.238], [5.605, 2.547, 21.782], [2.101, 7.853, 24.002], [6.06, 5.392, 13.72], [7.422, 8.77, 20.647], [0.326, 0.893, 21.578], [9.107, 6.946, 22.195], [9.098, 9.517, 22.876], [2.116, 7.907, 20.357], [2.37, 3.153, 15.817], [5.66, 2.647, 17.706], [2.416, 9.026, 16.681], [0.414, 1.109, 17.756], [0.177, 8.915, 16.2], [8.76, 8.257, 16.818], [2.068, 0.178, 15.131], [4.57, 9.951, 16.01], [2.755, 4.666, 15.781], [7.255, 2.254, 14.075], [3.933, 1.365, 14.676], [9.058, 1.768, 15.601], [2.046, 7.091, 18.516], [3.294, 5.268, 14.506], [0.294, 8.787, 20.604], [8.662, 0.963, 12.785], [5.465, 8.129, 14.519], [7.081, 9.356, 15.975], [4.08, 4.665, 16.686], [-0.067, 0.076, 14.583], [3.936, 7.202, 16.691], [5.794, 9.5, 15.176]]}, "notes_on_the_results": {"known_limit": "Where our DFT code holds a lanthanide's 4f shell in the core, it uses pslibrary's PAW files with an added f projector. That projector was set by agreement with VASP, so a repeat in VASP isn't wholly independent. "}, "run_times": ["melt and quench of 2 cells with the learned potential PET-MAD, 64 runs (166 atoms): 2,978 to 6,451 s each on 4 vCPUs (AMD EPYC, Intel Xeon).", "r²SCAN relaxation in our DFT code, 128 runs (166 atoms): 169 to 1,270 s each on 16 vCPUs (AMD EPYC, Intel Xeon).", "HSE06 single point in our DFT code, 3 runs (166 atoms): 434 to 578 s each on 16 vCPUs (AMD EPYC)."]}